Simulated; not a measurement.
{"formula": "Mg2HgZnSe4", "space_group": "I-42m", "property": "spin–orbit splittings at the band edges", "method": {"name": "r²SCAN with spin–orbit coupling", "program": "dft", "known_error": "In our tests on 11 semiconductors with no atom heavier than tellurium, r²SCAN's split-off energies were typically 5% under the measured ones (in Carrier and Wei, arXiv:cond-mat/0403409), while its gaps are usually too narrow, and its spin splittings have had only one test against measurement (Sakano et al., arXiv:1205.3005)."}, "notes": ["The bands, and so the gap, were made self-consistent with spin–orbit coupling, with no atom moved.", "The remaining notes are on the crystal's structure and ground state.", "The gap in r²SCAN+rVV10 is typically 20 to 30% too narrow, by our tests.", "With spin–orbit coupling a gap in r²SCAN+rVV10 is usually too narrow, so it needn't be nearer the real one than the gap without."], "values": {"r²SCAN_gap_without_the_coupling_eV": 1.66, "r²SCAN_gap_with_the_coupling_eV": 1.55, "valence_top_at": "Γ", "conduction_bottom_at": "Γ", "valence_split_off_energy_eV": 0.34, "valence_spin_splitting_meV": 1, "valence_spin_splitting_coefficient_α_eV_Å": 0.11, "conduction_spin_splitting_meV": 0, "conduction_spin_splitting_coefficient_α_eV_Å": "under 0.05"}, "structure": {"cell": {"a": 5.935, "c": 11.688}, "sites": [["Mg", "4d", 0, 0.5, 0.25], ["Hg", "2a", 0, 0, 0], ["Zn", "2b", 0, 0, 0.5], ["Se", "8i", 0.2338, 0.2338, 0.3746]], "relaxed_in": "r²SCAN+rVV10", "starting_structure": "a calculated one from the Alexandria database"}, "ground_state": {"method": "r²SCAN+rVV10", "program": "dft", "energy_above_hull_meV_per_atom": 29, "magnetic_order": "none"}, "notes_on_the_results": {"notes": ["Without the coupling, the valence edge at Γ has three levels within 49 meV. With it, the second pair of levels there lies 29 meV lower than the first, and the third 356 meV lower. That fits one threefold level which the crystal field has split, with a split-off energy of 339 meV, though the levels' orbitals weren't examined.", "Without the coupling, the conduction edge isn't a threefold level that lies clear of the other bands, so it gets no split-off energy.", "Spins at the valence edge: the band's two branches lie within 1 meV of each other. Near Γ they part by 2αk, with a linear coefficient α of 0.11 eV Å across [0 0 1] and next to nothing along it. The two branches carry next to no spin.", "Spins at the conduction edge: the band's two branches lie within 1 meV of each other. Near Γ they have no splitting that is linear in k, or one with a coefficient under 0.05 eV Å."]}, "run_times": {"this_property": ["r²SCAN single point, 2 runs (8 atoms): 4 s (75 k-points) and 7 s (200 k-points) on 4 vCPUs (AMD EPYC).", "r²SCAN single point with band energies, 2 runs (8 atoms, 75 k-points): 5 s (bands at 3 k-points) and 11 s (bands at 49 k-points) on 4 vCPUs (AMD EPYC).", "r²SCAN+SOC single point with band energies (8 atoms, 75 k-points, with a search for the band edges): 42 s on 16 vCPUs (AMD EPYC).", "Together these used 13 vCPU-minutes."]}}